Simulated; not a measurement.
{"formula": "K2Pb2Te2S", "space_group": "C2/m", "property": "spin–orbit splittings at the band edges", "method": {"name": "r²SCAN with spin–orbit coupling", "program": "dft", "known_error": "In our tests on 11 semiconductors with no atom heavier than tellurium, r²SCAN's split-off energies were typically 5% under the measured ones (in Carrier and Wei, arXiv:cond-mat/0403409), while its gaps are usually too narrow, and its spin splittings have had only one test against measurement (Sakano et al., arXiv:1205.3005)."}, "notes": ["The bands, and so the gap, were made self-consistent with spin–orbit coupling, with no atom moved.", "The crystal has an inversion, which with time reversal keeps every level twofold, so no band's spins are split.", "The ground state's gap with the coupling is from another run, whose band edges were sought in another way.", "Coordinates of k are in the reciprocal axes of the conventional cell.", "The remaining notes are on the crystal's structure and ground state.", "Without spin–orbit coupling, the gap in r²SCAN+rVV10 of a compound of Pb, Bi or Po can be far wider than the real one, as it is in PbTe and Bi₂Te₃.", "With spin–orbit coupling a gap in r²SCAN+rVV10 is usually too narrow, so it needn't be nearer the real one than the gap without."], "values": {"r²SCAN_gap_without_the_coupling_eV": 1.0, "r²SCAN_gap_with_the_coupling_eV": 0.54, "valence_top_at": "near k = (1, 0.08, 0)", "conduction_bottom_at": "zone-boundary point k = (0, 0, 0.5)", "valence_spin_splitting_meV": 0, "valence_spin_splitting_coefficient_α_eV_Å": 0, "conduction_spin_splitting_meV": 0, "conduction_spin_splitting_coefficient_α_eV_Å": 0}, "structure": {"cell": {"a": 16.019, "b": 4.705, "c": 7.638, "beta": 116.41}, "sites": [["K", "4i", 0.4748, 0, 0.2445], ["Pb", "4i", 0.1906, 0, 0.2538], ["Te", "4i", 0.158, 0, 0.6189], ["S", "2a", 0, 0, 0]], "relaxed_in": "r²SCAN+rVV10", "starting_structure": "a calculated one from the Alexandria database"}, "ground_state": {"method": "r²SCAN+rVV10", "program": "dft", "energy_above_hull_meV_per_atom": 89, "magnetic_order": "none"}, "notes_on_the_results": {"notes": ["Without the coupling, the conduction edge at the zone-boundary point k = (0, 0, 0.5) has three levels within 999 meV. With it, the second pair of levels there lies 1.14 eV higher than the first, and the third 1.72 eV higher. The closest fit to one threefold level has a split-off energy of 1.22 eV. That doesn't count as a value, since levels so far apart may be unrelated, and fit by chance.", "Without the coupling, the valence edge isn't a threefold level that lies clear of the other bands, so it gets no split-off energy."]}, "run_times": {"this_property": ["r²SCAN single point, 2 runs (7 atoms): 10 s (45 k-points) and 20 s (144 k-points) on 4 vCPUs (Intel Xeon).", "r²SCAN single point with band energies, 4 runs (7 atoms, 45 k-points): from 15 s (bands at 19 k-points) to 26 s (bands at 61 k-points) on 4 vCPUs (Intel Xeon), summing to 77 s.", "r²SCAN+SOC single point with band energies (7 atoms, 45 k-points, with a search for the band edges over many further k-points): 11 s on 16 vCPUs (Intel Xeon).", "Together these used 10 vCPU-minutes."]}}